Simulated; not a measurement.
{"formula": "Gd2Cu(SeO3)4", "space_group": "P2_1/c", "property": "Mössbauer parameters", "of": {"nucleus": "155Gd"}, "method": {"name": "r²SCAN", "program": "dft", "known_error": "In our tests its isomer shifts missed 17 measured ones by 0.02 mm/s on average, of a range of 0.7."}, "notes": ["The parameters are for atoms at rest. Velocities are for the γ ray of 86.5 keV. They are calculated without the U, on the structure and in the magnetic order that r²SCAN+U gave. The coupling is eQVzz, for the ground level's tabulated quadrupole moment Q of +1270 mb (Stone, IAEA, INDC(NDS)-0833, 2021).", "The isomer shift is against a source in SmPd₃, from the density at the nucleus by a straight line that is fitted to the measured shifts of 17 sites. Thirteen of those sites are in closely related silicides, and none is in an oxide. In our tests on three metals, Vzz was 0.4 to 1.6 times the measured one.", "Spin–orbit coupling is left out, which can move the gradients at and beside Gd. In our tests it moved some heavy elements' by next to nothing, and Bi's in Bi₂Se₃ by over half.", "The gradients are those of the magnetic state, whose order, uneven filling of the orbitals or slight distortion can give a site a gradient or an asymmetry that the structure's symmetry forbids.", "The remaining notes are on the crystal's structure and ground state.", "In our tests on ten oxides and oxychlorides of divalent Cu, the gap in r²SCAN with a U missed measured ones by 0.4 eV on average, and was from 1.0 too narrow to 0.4 too wide.", "r²SCAN+U can choose the wrong magnetic order, or give one to a crystal that really has none."], "caution": "The crystal's structure or ground state is in some doubt; see the notes after the results.", "structure": {"cell": {"a": 10.563, "b": 6.92, "c": 8.163, "beta": 110.38}, "sites": [["Gd", "4e", 0.417, 0.1619, 0.2641], ["Cu", "2a", 0, 0, 0], ["Se", "4e", 0.1374, 0.1652, 0.3799], ["Se", "4e", 0.3124, 0.6764, 0.364], ["O", "4e", 0.0563, 0.1189, 0.825], ["O", "4e", 0.1548, 0.1126, 0.182], ["O", "4e", 0.3025, 0.2243, 0.4731], ["O", "4e", 0.3429, 0.6139, 0.573], ["O", "4e", 0.3919, 0.5076, 0.2802], ["O", "4e", 0.4382, 0.6511, 0.9096]], "relaxed_in": "r²SCAN+U (U = 3 eV on Cu)", "starting_structure": "a measured one from the Crystallography Open Database"}, "values": {"sites": {"Gd": {"isomer_shift_mm_per_s": 0.62, "quadrupole_coupling_mm_per_s": 6.06, "Vzz_1e21_V_per_m2": 13.8, "asymmetry": 0.39, "Vzz_axis": "at 79° to its shortest bond (to O)"}}}, "ground_state": {"method": "r²SCAN+U", "program": "dft", "energy_above_hull_meV_per_atom": 0, "magnetic_order": "ferrimagnetic", "kind_of_order_is_decided_in_this_method": false}, "notes_on_the_results": {"notes": ["No hyperfine field is given, since in our tests at Eu and Gd its contact part was 3 to 8 times the whole measured field.", "The remaining notes are on the crystal's structure and ground state.", "The magnetic order is undecided, since the lowest states are too close to rank with confidence.", "The electrons with a U may settle in several states, and this is the lowest that a search found in this cell."]}, "run_times": {"this_property": ["r²SCAN single point, 2 runs (38 atoms, spin-polarised): 61 s (24 k-points) and 2.5 min (72 k-points) on 16 vCPUs (AMD EPYC).", "r²SCAN single point with electric field gradients (38 atoms, 72 k-points, spin-polarised): 95 s on 16 vCPUs (AMD EPYC).", "Together these used 81 vCPU-minutes."]}}